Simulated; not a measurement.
{"formula": "AlP", "space_group": "F-43m", "property": "relaxed structure and ground state", "method": {"name": "optB88-vdW", "program": "VASP 6.6.1", "in_general": "The crystal is relaxed with density functional theory in VASP, a plane-wave PAW code, using optB88-vdW, a nonlocal van der Waals functional, with spin. DFT starts from a learned potential's guess (PET-MAD or PET-OMat) where that lies near the starting structure, and from the starting structure too where the guess goes far. A few collinear magnetic orders are tried wherever a moment survives, and the relaxation keeps the starting symmetry unless such an order lowers it. All this is at 0 K, for perfectly ordered crystals, without zero-point energy, spin–orbit coupling or a Hubbard U. VASP gives the energies, forces and stresses, and our own optimiser moves the atoms and the cell, with the stress corrected for the finite cutoff."}, "structure": {"cell": {"a": 5.501}, "sites": [["Al", "4a", 0, 0, 0], ["P", "4c", 0.25, 0.25, 0.25]], "relaxed_in": "optB88-vdW", "starting_structure": "a measured one from the Crystallography Open Database", "before_relaxation": {"space_group": "F-43m", "cell": {"a": 5.451}, "sites": [["Al", "4a", 0, 0, 0], ["P", "4c", 0.25, 0.25, 0.25]]}}, "values": {"volume_Å3_per_atom": 20.8, "density_g_per_cm3": 2.31, "formation_energy_eV_per_atom": -0.759, "band_gap_eV": 1.72, "least_direct_gap_eV": 3.14, "magnetic_order": "none"}, "measured": ["Measured at an unlisted temperature: a = 5.451 Å (Wyckoff, Crystal Structures, volume 1, 1963; COD 9008831). That cell is probably in the old kX units, and so may be 0.2% too short. The relaxed volume is 2.8% larger."], "notes_on_the_results": {"notes": ["Relaxed AlP: space group F-43m, 2 atoms in the primitive cell, 20.80 Å³ per atom, 2.31 g/cm³", "Neighbours: Al has 4 P at 2.38 Å [AlP₄ tetrahedron]. P has 4 Al at 2.38 Å. The shortest Al–Al distance is 3.89 Å.", "Formation energy: −0.759 eV per atom, from fcc Al (space group Fm-3m) and black P (space group Cmce; measured enthalpies start from red P or else from white P, which lies higher).", "Magnetism: no moments survive from a start with parallel spins.", "Band gap (optB88-vdW): 1.72 eV, indirect, from Γ to X. The least direct gap is 3.14 eV, at Γ."]}, "run_times": {"this_calculation": ["The learned potential PET-MAD, first guess at the structure, which DFT may not use (2 atoms): 13 s on 4 vCPUs (AMD EPYC).", "VASP, optB88-vdW single point, 2 runs (2 atoms): 7 s (8×8×8 k-mesh) and 8 s (5×5×5 k-mesh, spin-polarised, light settings) on 16 vCPUs (AMD EPYC).", "The learned potential PET-OMat, finite-difference Hessian to precondition DFT's relaxation (2 atoms): 9 s on 4 vCPUs (AMD EPYC).", "VASP, optB88-vdW relaxation (2 atoms, 5×5×5 k-mesh, 3 steps): 12 s on 16 vCPUs (AMD EPYC).", "VASP, optB88-vdW single point with band energies (2 atoms, 6×6×6 k-mesh, bands at 109 k-points): 18 s on 16 vCPUs (AMD EPYC).", "Together these used 13 vCPU-minutes."]}}